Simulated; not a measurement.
{"formula": "Rb2NaRhF6", "space_group": "Fm-3m", "property": "band gap", "method": {"name": "HSE06, without phonons or spin–orbit coupling, but for the values that name the coupling", "program": "dft"}, "notes": ["If this gap lies between the filled and the empty d levels of Rh, excitations within that shell can absorb light far below it."], "structure": {"cell": {"a": 8.467}, "sites": [["Rb", "8c", 0.25, 0.25, 0.25], ["Na", "4a", 0, 0, 0], ["Rh", "4b", 0.5, 0.5, 0.5], ["F", "24e", 0.2653, 0, 0]], "relaxed_in": "r²SCAN", "starting_structure": "a measured one from the Crystallography Open Database"}, "values": {"band_gap_eV": 4.49, "gap_type": "direct", "valence_top_at": "X", "conduction_bottom_at": "X", "least_direct_gap_eV": 4.49, "band_gap_with_spin_orbit_eV": 4.39}, "ground_state": {"method": "r²SCAN", "program": "dft", "energy_above_hull_meV_per_atom": 0, "band_gap_eV": 2.6, "magnetic_order": "none"}, "notes_on_the_results": {"notes": ["The gap with spin–orbit coupling is HSE06's, less the 0.10 eV that the coupling takes from the gap in r²SCAN on this structure."], "on_the_method": {"known_error": "In our tests on 13 compounds of Ru, Rh or Os without moments, to which it gave under 2.3 eV, HSE06's gap was always wider than the measured one, by 0.35 eV on average."}}, "run_times": {"this_property": ["HSE06 single point (10 atoms, 4×4×4 k-mesh): 8 s on 16 vCPUs (AMD EPYC).", "r²SCAN+SOC single point with band energies (10 atoms, 4×4×4 k-mesh, with a search for the band edges over many further k-points): 6 s on 16 vCPUs (AMD EPYC).", "Together these used 3.7 vCPU-minutes.", "Of these, the runs added for a study of the band edges with spin–orbit coupling (methods run: r²SCAN+SOC) used 96 vCPU-seconds.", "A calculation may also rest on runs that weren't added for it."]}}